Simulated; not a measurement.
{"series": "HfO2 with 24 Zr on cation sites, in a cell of 32 formula units, stress-free", "what_changes": "the dopants' arrangement", "about": "These values are gathered from the members' own records, and the series may have further members that aren't given here. A pair of members is compared in the methods that have both. The methods disagree on it if two put it in opposite orders, each by more than any stated margin, and it's otherwise too close to tell if one is within that margin. Signs are counted likewise. A percentage is null where the mean size is within the margin. Agreement between methods doesn't show that they're right.", "quantities": [{"quantity": "the monoclinic (P2₁/c) phase's energy over the polar phase's, in meV per formula unit", "methods_and_checks": ["DFT, from structures that the learned potential PET-MAD proposed. Each semilocal functional has its own relaxations, and any other method is a single point on those of r²SCAN+rVV10. The nearest checks against measurements follow, for r²SCAN+rVV10. The tetragonal phase's energy over the monoclinic's at 0 K, against the heats of that change in hot HfO2 and ZrO2: 28% too high on 2 values (mark 30%); the change is 98% off. This missed our marks. Whether the dopants with which one lab found a high remanent polarisation (Y, La, Sr, Ba, Nd, Sm and Er) favour polar over monoclinic HfO2, at 6.25%, more than those with a low one (Al, Ga, In, Mg, Co and Ni): 42 of 42 pairs go the right way. This met our marks. The order within either group wasn't tested. Which way HfO2's phases move with more Y, Sr, Ba, Mg or Ce, against experiment: 5 of 6 go the right way. This met our marks. The wrong one is Mg's."], "members": [{"member": "in quasi-random arrangement 1", "r²SCAN+rVV10": -36.4, "r²SCAN": -53.0, "PBEsol": -54.5, "LDA": -41.7, "HSE06": -63.9}, {"member": "filling adjacent cation planes in turn, normal to the polar phase's a axis", "r²SCAN+rVV10": -36.5, "r²SCAN": -53.0, "PBEsol": -54.5, "LDA": -41.8, "HSE06": -63.8}, {"member": "filling adjacent cation planes in turn, normal to the polar phase's b axis", "r²SCAN+rVV10": -36.3, "r²SCAN": -52.9, "PBEsol": -54.4, "LDA": -41.6, "HSE06": -63.8}, {"member": "filling adjacent cation planes in turn, normal to the polar phase's c axis", "r²SCAN+rVV10": -36.4, "r²SCAN": -52.9, "PBEsol": -54.4, "LDA": -41.7, "HSE06": -63.7}], "agreement": {"margin": 2.0, "all methods": {"on_each_member's_sign": {"agree": 4, "disagree": 0}, "on_each_pair's_order": {"agree": 0, "disagree": 0, "too_close_to_tell": 6}}, "r²SCAN against r²SCAN+rVV10": {"on_each_member's_sign": {"agree": 4, "disagree": 0}, "on_each_pair's_order": {"agree": 0, "disagree": 0, "too_close_to_tell": 6}, "mean_difference": -16.6, "mean_absolute_difference_as_percent_of_the_mean_size": 45.5, "mean_absolute_difference_in_changes_between_members_as_percent_of_their_mean_size": null}, "PBEsol against r²SCAN+rVV10": {"on_each_member's_sign": {"agree": 4, "disagree": 0}, "on_each_pair's_order": {"agree": 0, "disagree": 0, "too_close_to_tell": 6}, "mean_difference": -18.1, "mean_absolute_difference_as_percent_of_the_mean_size": 49.6, "mean_absolute_difference_in_changes_between_members_as_percent_of_their_mean_size": null}, "LDA against r²SCAN+rVV10": {"on_each_member's_sign": {"agree": 4, "disagree": 0}, "on_each_pair's_order": {"agree": 0, "disagree": 0, "too_close_to_tell": 6}, "mean_difference": -5.3, "mean_absolute_difference_as_percent_of_the_mean_size": 14.6, "mean_absolute_difference_in_changes_between_members_as_percent_of_their_mean_size": null}, "HSE06 against r²SCAN+rVV10": {"on_each_member's_sign": {"agree": 4, "disagree": 0}, "on_each_pair's_order": {"agree": 0, "disagree": 0, "too_close_to_tell": 6}, "mean_difference": -27.4, "mean_absolute_difference_as_percent_of_the_mean_size": 75.3, "mean_absolute_difference_in_changes_between_members_as_percent_of_their_mean_size": null}}}, {"quantity": "the tetragonal (P4₂/nmc) phase's energy over the polar phase's, in meV per formula unit", "methods_and_checks": ["DFT, from structures that the learned potential PET-MAD proposed. Each semilocal functional has its own relaxations, and any other method is a single point on those of r²SCAN+rVV10. The nearest checks against measurements follow, for r²SCAN+rVV10. The tetragonal phase's energy over the monoclinic's at 0 K, against the heats of that change in hot HfO2 and ZrO2: 28% too high on 2 values (mark 30%); the change is 98% off. This missed our marks. Whether the dopants with which one lab found a high remanent polarisation (Y, La, Sr, Ba, Nd, Sm and Er) favour polar over monoclinic HfO2, at 6.25%, more than those with a low one (Al, Ga, In, Mg, Co and Ni): 42 of 42 pairs go the right way. This met our marks. The order within either group wasn't tested. Which way HfO2's phases move with more Y, Sr, Ba, Mg or Ce, against experiment: 5 of 6 go the right way. This met our marks. The wrong one is Mg's."], "members": [{"member": "in quasi-random arrangement 1", "r²SCAN+rVV10": 40.2, "r²SCAN": 43.3, "PBEsol": 38.2, "LDA": 24.6, "HSE06": 42.8}, {"member": "filling adjacent cation planes in turn, normal to the polar phase's a axis", "r²SCAN+rVV10": 40.7, "r²SCAN": 43.8, "PBEsol": 38.4, "LDA": 24.9, "HSE06": 42.8}, {"member": "filling adjacent cation planes in turn, normal to the polar phase's b axis", "r²SCAN+rVV10": 40.4, "r²SCAN": 43.4, "PBEsol": 38.3, "LDA": 24.6, "HSE06": 43.0}, {"member": "filling adjacent cation planes in turn, normal to the polar phase's c axis", "r²SCAN+rVV10": 40.5, "r²SCAN": 43.6, "PBEsol": 38.5, "LDA": 24.7, "HSE06": 43.3}], "agreement": {"margin": 2.0, "all methods": {"on_each_member's_sign": {"agree": 4, "disagree": 0}, "on_each_pair's_order": {"agree": 0, "disagree": 0, "too_close_to_tell": 6}}, "r²SCAN against r²SCAN+rVV10": {"on_each_member's_sign": {"agree": 4, "disagree": 0}, "on_each_pair's_order": {"agree": 0, "disagree": 0, "too_close_to_tell": 6}, "mean_difference": 3.07, "mean_absolute_difference_as_percent_of_the_mean_size": 7.6, "mean_absolute_difference_in_changes_between_members_as_percent_of_their_mean_size": null}, "PBEsol against r²SCAN+rVV10": {"on_each_member's_sign": {"agree": 4, "disagree": 0}, "on_each_pair's_order": {"agree": 0, "disagree": 0, "too_close_to_tell": 6}, "mean_difference": -2.1, "mean_absolute_difference_as_percent_of_the_mean_size": 5.2, "mean_absolute_difference_in_changes_between_members_as_percent_of_their_mean_size": null}, "LDA against r²SCAN+rVV10": {"on_each_member's_sign": {"agree": 4, "disagree": 0}, "on_each_pair's_order": {"agree": 0, "disagree": 0, "too_close_to_tell": 6}, "mean_difference": -15.8, "mean_absolute_difference_as_percent_of_the_mean_size": 38.9, "mean_absolute_difference_in_changes_between_members_as_percent_of_their_mean_size": null}, "HSE06 against r²SCAN+rVV10": {"on_each_member's_sign": {"agree": 4, "disagree": 0}, "on_each_pair's_order": {"agree": 0, "disagree": 0, "too_close_to_tell": 6}, "mean_difference": 2.52, "mean_absolute_difference_as_percent_of_the_mean_size": 6.2, "mean_absolute_difference_in_changes_between_members_as_percent_of_their_mean_size": null}}}, {"quantity": "the polar phase's gap, in eV", "methods_and_checks": ["DFT, from structures that the learned potential PET-MAD proposed. Each semilocal functional has its own relaxations, and any other method is a single point on those of r²SCAN+rVV10. The gap counts a defect's level. The nearest checks against measurements follow. The HSE06 gap, against a film of Hf0.5Zr0.5O2: 6% too high on 1 value (mark 10%). This met our marks."], "members": [{"member": "in quasi-random arrangement 1", "r²SCAN+rVV10": 4.47, "r²SCAN": 4.47, "PBEsol": 3.94, "LDA": 3.96, "HSE06": 5.61}, {"member": "filling adjacent cation planes in turn, normal to the polar phase's a axis", "r²SCAN+rVV10": 4.48, "r²SCAN": 4.48, "PBEsol": 3.94, "LDA": 3.97, "HSE06": 5.61}, {"member": "filling adjacent cation planes in turn, normal to the polar phase's b axis", "r²SCAN+rVV10": 4.51, "r²SCAN": 4.5, "PBEsol": 3.97, "LDA": 3.99, "HSE06": 5.64}, {"member": "filling adjacent cation planes in turn, normal to the polar phase's c axis", "r²SCAN+rVV10": 4.45, "r²SCAN": 4.45, "PBEsol": 3.92, "LDA": 3.94, "HSE06": 5.58}], "agreement": {"margin": 0.03, "all methods": {"on_each_member's_sign": {"agree": 4, "disagree": 0}, "on_each_pair's_order": {"agree": 1, "disagree": 0, "too_close_to_tell": 5}}, "r²SCAN against r²SCAN+rVV10": {"on_each_member's_sign": {"agree": 4, "disagree": 0}, "on_each_pair's_order": {"agree": 1, "disagree": 0, "too_close_to_tell": 5}, "mean_difference": -0.0025, "mean_absolute_difference_as_percent_of_the_mean_size": 0.1, "mean_absolute_difference_in_changes_between_members_as_percent_of_their_mean_size": 15.8}, "PBEsol against r²SCAN+rVV10": {"on_each_member's_sign": {"agree": 4, "disagree": 0}, "on_each_pair's_order": {"agree": 1, "disagree": 0, "too_close_to_tell": 5}, "mean_difference": -0.535, "mean_absolute_difference_as_percent_of_the_mean_size": 11.9, "mean_absolute_difference_in_changes_between_members_as_percent_of_their_mean_size": 21.1}, "LDA against r²SCAN+rVV10": {"on_each_member's_sign": {"agree": 4, "disagree": 0}, "on_each_pair's_order": {"agree": 1, "disagree": 0, "too_close_to_tell": 5}, "mean_difference": -0.512, "mean_absolute_difference_as_percent_of_the_mean_size": 11.4, "mean_absolute_difference_in_changes_between_members_as_percent_of_their_mean_size": 15.8}, "HSE06 against r²SCAN+rVV10": {"on_each_member's_sign": {"agree": 4, "disagree": 0}, "on_each_pair's_order": {"agree": 1, "disagree": 0, "too_close_to_tell": 5}, "mean_difference": 1.13, "mean_absolute_difference_as_percent_of_the_mean_size": 25.3, "mean_absolute_difference_in_changes_between_members_as_percent_of_their_mean_size": 15.8}}}, {"quantity": "the barrier to uniform reversal by the tetragonal structure, in meV per formula unit", "methods_and_checks": ["DFT, from structures that the learned potential PET-MAD proposed. Each semilocal functional has its own relaxations, and any other method is a single point on those of r²SCAN+rVV10. A barrier is its top over the starting state, so it leaves out the larger climb from any lower structure on the way. Barriers have no measured values. The nearest checks against measurements follow, for r²SCAN+rVV10. The steepest slope of a uniform reversal's energy against its polarisation, on the route where it's least, against the coercive fields along c of (111) HfO2 films with Ce, Y or Zr: 7.7 times as large on 5 values (mark 50%). This missed our marks. Films switch by nuclei and moving walls."], "members": [{"member": "in quasi-random arrangement 1", "r²SCAN+rVV10": 51.6, "r²SCAN": 50.4, "PBEsol": 49.9, "LDA": 47.3, "HSE06": 49.8}, {"member": "filling adjacent cation planes in turn, normal to the polar phase's a axis", "r²SCAN+rVV10": 51.5, "r²SCAN": 50.1, "PBEsol": 49.6, "LDA": 47.2, "HSE06": 49.4}, {"member": "filling adjacent cation planes in turn, normal to the polar phase's b axis", "r²SCAN+rVV10": 52.0, "r²SCAN": 50.8, "PBEsol": 50.2, "LDA": 47.8, "HSE06": 49.9}, {"member": "filling adjacent cation planes in turn, normal to the polar phase's c axis", "r²SCAN+rVV10": 51.1, "r²SCAN": 50.2, "PBEsol": 49.5, "LDA": 46.2, "HSE06": 50.0}], "agreement": {"margin": 2.0, "all methods": {"on_each_member's_sign": {"agree": 4, "disagree": 0}, "on_each_pair's_order": {"agree": 0, "disagree": 0, "too_close_to_tell": 6}}, "r²SCAN against r²SCAN+rVV10": {"on_each_member's_sign": {"agree": 4, "disagree": 0}, "on_each_pair's_order": {"agree": 0, "disagree": 0, "too_close_to_tell": 6}, "mean_difference": -1.18, "mean_absolute_difference_as_percent_of_the_mean_size": 2.3, "mean_absolute_difference_in_changes_between_members_as_percent_of_their_mean_size": null}, "PBEsol against r²SCAN+rVV10": {"on_each_member's_sign": {"agree": 4, "disagree": 0}, "on_each_pair's_order": {"agree": 0, "disagree": 0, "too_close_to_tell": 6}, "mean_difference": -1.75, "mean_absolute_difference_as_percent_of_the_mean_size": 3.4, "mean_absolute_difference_in_changes_between_members_as_percent_of_their_mean_size": null}, "LDA against r²SCAN+rVV10": {"on_each_member's_sign": {"agree": 4, "disagree": 0}, "on_each_pair's_order": {"agree": 0, "disagree": 0, "too_close_to_tell": 6}, "mean_difference": -4.43, "mean_absolute_difference_as_percent_of_the_mean_size": 8.6, "mean_absolute_difference_in_changes_between_members_as_percent_of_their_mean_size": null}, "HSE06 against r²SCAN+rVV10": {"on_each_member's_sign": {"agree": 4, "disagree": 0}, "on_each_pair's_order": {"agree": 0, "disagree": 0, "too_close_to_tell": 6}, "mean_difference": -1.78, "mean_absolute_difference_as_percent_of_the_mean_size": 3.4, "mean_absolute_difference_in_changes_between_members_as_percent_of_their_mean_size": null}}}, {"quantity": "the barrier to uniform reversal across the cation planes, in meV per formula unit", "methods_and_checks": ["DFT, from structures that the learned potential PET-MAD proposed. Each semilocal functional has its own relaxations, and any other method is a single point on those of r²SCAN+rVV10. A barrier is its top over the starting state, so it leaves out the larger climb from any lower structure on the way. Barriers have no measured values. The nearest checks against measurements follow, for r²SCAN+rVV10. The steepest slope of a uniform reversal's energy against its polarisation, on the route where it's least, against the coercive fields along c of (111) HfO2 films with Ce, Y or Zr: 7.7 times as large on 5 values (mark 50%). This missed our marks. Films switch by nuclei and moving walls."], "members": [{"member": "in quasi-random arrangement 1", "r²SCAN+rVV10": 138.3, "r²SCAN": 151.7, "PBEsol": 143.3, "LDA": 139.2, "HSE06": 172.5}, {"member": "filling adjacent cation planes in turn, normal to the polar phase's a axis", "r²SCAN+rVV10": 138.4, "r²SCAN": 151.8, "PBEsol": 143.5, "LDA": 139.4, "HSE06": 172.6}, {"member": "filling adjacent cation planes in turn, normal to the polar phase's b axis", "r²SCAN+rVV10": 138.9, "r²SCAN": 152.3, "PBEsol": 143.8, "LDA": 139.7, "HSE06": 172.8}, {"member": "filling adjacent cation planes in turn, normal to the polar phase's c axis", "r²SCAN+rVV10": 138.9, "r²SCAN": 152.4, "PBEsol": 143.8, "LDA": 139.7, "HSE06": 173.0}], "agreement": {"margin": 2.0, "all methods": {"on_each_member's_sign": {"agree": 4, "disagree": 0}, "on_each_pair's_order": {"agree": 0, "disagree": 0, "too_close_to_tell": 6}}, "r²SCAN against r²SCAN+rVV10": {"on_each_member's_sign": {"agree": 4, "disagree": 0}, "on_each_pair's_order": {"agree": 0, "disagree": 0, "too_close_to_tell": 6}, "mean_difference": 13.4, "mean_absolute_difference_as_percent_of_the_mean_size": 9.7, "mean_absolute_difference_in_changes_between_members_as_percent_of_their_mean_size": null}, "PBEsol against r²SCAN+rVV10": {"on_each_member's_sign": {"agree": 4, "disagree": 0}, "on_each_pair's_order": {"agree": 0, "disagree": 0, "too_close_to_tell": 6}, "mean_difference": 4.98, "mean_absolute_difference_as_percent_of_the_mean_size": 3.6, "mean_absolute_difference_in_changes_between_members_as_percent_of_their_mean_size": null}, "LDA against r²SCAN+rVV10": {"on_each_member's_sign": {"agree": 4, "disagree": 0}, "on_each_pair's_order": {"agree": 0, "disagree": 0, "too_close_to_tell": 6}, "mean_difference": 0.875, "mean_absolute_difference_as_percent_of_the_mean_size": 0.6, "mean_absolute_difference_in_changes_between_members_as_percent_of_their_mean_size": null}, "HSE06 against r²SCAN+rVV10": {"on_each_member's_sign": {"agree": 4, "disagree": 0}, "on_each_pair's_order": {"agree": 0, "disagree": 0, "too_close_to_tell": 6}, "mean_difference": 34.1, "mean_absolute_difference_as_percent_of_the_mean_size": 24.6, "mean_absolute_difference_in_changes_between_members_as_percent_of_their_mean_size": null}}}, {"quantity": "the barrier on the lowest free path found, in meV per formula unit", "methods_and_checks": ["DFT, from structures that the learned potential PET-MAD proposed. Each semilocal functional has its own relaxations, and any other method is a single point on those of r²SCAN+rVV10. A barrier is its top over the starting state, so it leaves out the larger climb from any lower structure on the way. On a free path the rows of atoms needn't reverse in step, so its barrier depends on the cell's size. The main method is r²SCAN+rVV10. The other methods have only the saddle that is highest in the main one. Barriers have no measured values. The nearest checks against measurements follow, for r²SCAN+rVV10. The steepest slope of a uniform reversal's energy against its polarisation, on the route where it's least, against the coercive fields along c of (111) HfO2 films with Ce, Y or Zr: 7.7 times as large on 5 values (mark 50%). This missed our marks. Films switch by nuclei and moving walls."], "members": [{"member": "in quasi-random arrangement 1", "note": "Its rows are in step at its top.", "r²SCAN+rVV10": 51.3, "r²SCAN": 50.2, "PBEsol": 49.7, "LDA": 46.9, "HSE06": 49.5}, {"member": "filling adjacent cation planes in turn, normal to the polar phase's a axis", "r²SCAN+rVV10": 50.5, "r²SCAN": 49.2, "PBEsol": 48.6, "LDA": 46.1, "HSE06": 48.3}, {"member": "filling adjacent cation planes in turn, normal to the polar phase's b axis", "r²SCAN+rVV10": 49.2, "r²SCAN": 48.8, "PBEsol": 47.5, "LDA": 42.3, "HSE06": 49.0}, {"member": "filling adjacent cation planes in turn, normal to the polar phase's c axis", "note": "Its rows are in step at its top.", "r²SCAN+rVV10": 51.0, "r²SCAN": 50.1, "PBEsol": 49.4, "LDA": 46.1, "HSE06": 50.0}], "agreement": {"margin": 2.0, "all methods": {"on_each_member's_sign": {"agree": 4, "disagree": 0}, "on_each_pair's_order": {"agree": 0, "disagree": 0, "too_close_to_tell": 6}}, "r²SCAN against r²SCAN+rVV10": {"on_each_member's_sign": {"agree": 4, "disagree": 0}, "on_each_pair's_order": {"agree": 0, "disagree": 0, "too_close_to_tell": 6}, "mean_difference": -0.925, "mean_absolute_difference_as_percent_of_the_mean_size": 1.8, "mean_absolute_difference_in_changes_between_members_as_percent_of_their_mean_size": null}, "PBEsol against r²SCAN+rVV10": {"on_each_member's_sign": {"agree": 4, "disagree": 0}, "on_each_pair's_order": {"agree": 1, "disagree": 0, "too_close_to_tell": 5}, "mean_difference": -1.7, "mean_absolute_difference_as_percent_of_the_mean_size": 3.4, "mean_absolute_difference_in_changes_between_members_as_percent_of_their_mean_size": null}, "LDA against r²SCAN+rVV10": {"on_each_member's_sign": {"agree": 4, "disagree": 0}, "on_each_pair's_order": {"agree": 1, "disagree": 0, "too_close_to_tell": 5}, "mean_difference": -5.15, "mean_absolute_difference_as_percent_of_the_mean_size": 10.2, "mean_absolute_difference_in_changes_between_members_as_percent_of_their_mean_size": null}, "HSE06 against r²SCAN+rVV10": {"on_each_member's_sign": {"agree": 4, "disagree": 0}, "on_each_pair's_order": {"agree": 0, "disagree": 0, "too_close_to_tell": 6}, "mean_difference": -1.3, "mean_absolute_difference_as_percent_of_the_mean_size": 2.6, "mean_absolute_difference_in_changes_between_members_as_percent_of_their_mean_size": null}}}, {"quantity": "the polarisation that reverses by the tetragonal structure, in μC/cm²", "methods_and_checks": ["DFT, from structures that the learned potential PET-MAD proposed. Each semilocal functional has its own relaxations, and any other method is a single point on those of r²SCAN+rVV10. The nearest checks against measurements follow, for r²SCAN+rVV10. The polarisation by the tetragonal route, against spontaneous ones inferred from Y-doped HfO2 films: 12% off on 3 values (mark 20%). This met our marks. That polarisation, against √3 times the remanent one of (111) HfO2 films with Ce, Y or Zr: 2.1 times as large on 5 values (mark 20%); the changes are 46% off; 2 of 2 go the right way. This missed our marks. A remanent value counts only the part of a film that is polar and switches."], "members": [{"member": "in quasi-random arrangement 1", "r²SCAN+rVV10": 53.7, "r²SCAN": 51.9, "PBEsol": 54.5, "LDA": 56.6}, {"member": "filling adjacent cation planes in turn, normal to the polar phase's a axis", "r²SCAN+rVV10": 53.8, "r²SCAN": 52.0, "PBEsol": 54.5, "LDA": 56.6}, {"member": "filling adjacent cation planes in turn, normal to the polar phase's b axis", "r²SCAN+rVV10": 53.8, "r²SCAN": 51.9, "PBEsol": 54.5, "LDA": 56.6}, {"member": "filling adjacent cation planes in turn, normal to the polar phase's c axis", "r²SCAN+rVV10": 53.7, "r²SCAN": 51.8, "PBEsol": 54.4, "LDA": 56.5}], "agreement": {"margin": 0.3, "all methods": {"on_each_member's_sign": {"agree": 4, "disagree": 0}, "on_each_pair's_order": {"agree": 0, "disagree": 0, "too_close_to_tell": 6}}, "r²SCAN against r²SCAN+rVV10": {"on_each_member's_sign": {"agree": 4, "disagree": 0}, "on_each_pair's_order": {"agree": 0, "disagree": 0, "too_close_to_tell": 6}, "mean_difference": -1.85, "mean_absolute_difference_as_percent_of_the_mean_size": 3.4, "mean_absolute_difference_in_changes_between_members_as_percent_of_their_mean_size": null}, "PBEsol against r²SCAN+rVV10": {"on_each_member's_sign": {"agree": 4, "disagree": 0}, "on_each_pair's_order": {"agree": 0, "disagree": 0, "too_close_to_tell": 6}, "mean_difference": 0.725, "mean_absolute_difference_as_percent_of_the_mean_size": 1.3, "mean_absolute_difference_in_changes_between_members_as_percent_of_their_mean_size": null}, "LDA against r²SCAN+rVV10": {"on_each_member's_sign": {"agree": 4, "disagree": 0}, "on_each_pair's_order": {"agree": 0, "disagree": 0, "too_close_to_tell": 6}, "mean_difference": 2.83, "mean_absolute_difference_as_percent_of_the_mean_size": 5.3, "mean_absolute_difference_in_changes_between_members_as_percent_of_their_mean_size": null}}}, {"quantity": "the polarisation that reverses across the cation planes, in μC/cm²", "methods_and_checks": ["DFT, from structures that the learned potential PET-MAD proposed. Each semilocal functional has its own relaxations, and any other method is a single point on those of r²SCAN+rVV10. The nearest checks against measurements follow, for r²SCAN+rVV10. The polarisation by the tetragonal route, against spontaneous ones inferred from Y-doped HfO2 films: 12% off on 3 values (mark 20%). This met our marks. That polarisation, against √3 times the remanent one of (111) HfO2 films with Ce, Y or Zr: 2.1 times as large on 5 values (mark 20%); the changes are 46% off; 2 of 2 go the right way. This missed our marks. A remanent value counts only the part of a film that is polar and switches."], "members": [{"member": "in quasi-random arrangement 1", "r²SCAN+rVV10": 66.9, "r²SCAN": 68.1, "PBEsol": 66.6, "LDA": 66.4}, {"member": "filling adjacent cation planes in turn, normal to the polar phase's a axis", "r²SCAN+rVV10": 66.8, "r²SCAN": 68.0, "PBEsol": 66.5, "LDA": 66.3}, {"member": "filling adjacent cation planes in turn, normal to the polar phase's b axis", "r²SCAN+rVV10": 66.9, "r²SCAN": 68.1, "PBEsol": 66.6, "LDA": 66.4}, {"member": "filling adjacent cation planes in turn, normal to the polar phase's c axis", "r²SCAN+rVV10": 66.9, "r²SCAN": 68.2, "PBEsol": 66.6, "LDA": 66.4}], "agreement": {"margin": 0.3, "all methods": {"on_each_member's_sign": {"agree": 4, "disagree": 0}, "on_each_pair's_order": {"agree": 0, "disagree": 0, "too_close_to_tell": 6}}, "r²SCAN against r²SCAN+rVV10": {"on_each_member's_sign": {"agree": 4, "disagree": 0}, "on_each_pair's_order": {"agree": 0, "disagree": 0, "too_close_to_tell": 6}, "mean_difference": 1.22, "mean_absolute_difference_as_percent_of_the_mean_size": 1.8, "mean_absolute_difference_in_changes_between_members_as_percent_of_their_mean_size": null}, "PBEsol against r²SCAN+rVV10": {"on_each_member's_sign": {"agree": 4, "disagree": 0}, "on_each_pair's_order": {"agree": 0, "disagree": 0, "too_close_to_tell": 6}, "mean_difference": -0.3, "mean_absolute_difference_as_percent_of_the_mean_size": 0.4, "mean_absolute_difference_in_changes_between_members_as_percent_of_their_mean_size": null}, "LDA against r²SCAN+rVV10": {"on_each_member's_sign": {"agree": 4, "disagree": 0}, "on_each_pair's_order": {"agree": 0, "disagree": 0, "too_close_to_tell": 6}, "mean_difference": -0.5, "mean_absolute_difference_as_percent_of_the_mean_size": 0.7, "mean_absolute_difference_in_changes_between_members_as_percent_of_their_mean_size": null}}}]}